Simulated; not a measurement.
{"formula": "SnS2", "space_group": "P-3m1", "property": "the band gap in LAK, TASK, mTASK or HLE17, semilocal stand-ins for a hybrid", "method": {"name": "a meta-GGA made for gaps, starting from the crystal as relaxed in r²SCAN+rVV10", "program": "VASP 6.6.1", "settings": {"functional": "TASK"}, "run_in": "TASK", "in_general": "Each meta-GGA is self-consistent on the ground state's structure and magnetic order, without spin–orbit coupling. In our tests against measured gaps, mean errors for s–p semiconductors and wide-gap insulators were: TASK +0.1 and −0.5 eV, mTASK +0.4 and +0.5, LAK −0.2 and −2.4, HLE17 −0.3 and −1.7, and r²SCAN −0.6 and −2.5. All were low for oxides with empty d shells, and TASK averaged −0.7 in oxides and fluorides. VASP gives the levels, and our own scripts find the band edges. Any check in GPAW calls Libxc through a wrapper of our own for LAK and HLE17, and makes some of its PAW files afresh."}, "values": {"band_gap_in_TASK_in_eV": 2.2, "excess_of_the_least_direct_gap_over_the_band_gap_in_TASK_in_eV": 0.48}, "structure": {"cell": {"a": 3.661, "c": 5.965}, "sites": [["Sn", "1a", 0, 0, 0], ["S", "2d", "1/3", "2/3", 0.2455]], "relaxed_in": "r²SCAN+rVV10", "starting_structure": "a measured one from the Crystallography Open Database"}, "notes_on_the_results": {"notes": ["Band gap in TASK, by VASP, on the structure that r²SCAN+rVV10 gave: 2.20 eV, indirect, from Γ to a point near k = (0, 0.47, 0.31). The least direct gap is 2.67 eV, at a point near k = (0, 0.46, 0.2). Here k is in the reciprocal axes of the conventional cell.", "Band gap in r²SCAN+rVV10 itself, by our DFT code in the ground state: 1.73 eV, indirect, from a point near k = (0.09, 0.09, 0) to a point near k = (0, 0.47, 0.31)."]}, "run_times": {"this_calculation": ["VASP, TASK ground state and band-edge search (3 atoms, 196 k-points): 40 s on 16 vCPUs (AMD EPYC)."]}}